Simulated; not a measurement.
{"formula": "CrAsO4", "space_group": "Pnma", "property": "lattice thermal conductivity", "of": {"temperature_K": 300}, "method": {"name": "the phonons' Boltzmann equation with three-phonon, four-phonon and isotope scattering but none by spins, and wave-like tunnelling between branches, on forces from r²SCAN+U", "program": "The DFT code, phono3py 4.13 and FourPhonon 1.3, with our own scripts for the force constants", "known_error": "In our test of r²SCAN near 300 K on 44 crystals that are bonded in three dimensions, it lay typically 13% above single crystals' measured values and 50% above polycrystals', and one in ten was off by a factor of 2. None of those was a metal or a magnet, or held hydrogen."}, "notes": ["The crystal is taken as perfectly ordered, and any mixing of its elements on one kind of site, as in a solid solution, would usually lower the conductivity, and greatly if their masses differ widely.", "The conductivity is a mean over directions, for the perfect lattice as it is at 0 K, whether or not that survives to this temperature.", "The force constants were fitted to the forces in 58 randomly displaced supercells, with Born charges found by perturbation theory with PBEsol+U, on the crystal as relaxed in that, with a U of 2.8 eV on Cr.", "The forces are those of the ferromagnetic state that was calculated, at 0 K. Heat that the spins carry is left out, and so is their scattering of phonons. That scattering would lower the lattice's part, above all where the spins are disordered. In our test at 300 K, MnF₂, MnO and MnTe, and NiO and Fe₂O₃ with a U, came out at 0.7 to 1.4 times their measured conductivities, but Cr₂O₃ at 3.4 times.", "The strongest bonds set the cubic forces' share, which says little of a loosely held atom.", "The carriers' medians are weighted by the heat that each mode carries, and that of the free path needn't be the product of the other two. These medians follow whichever modes still carry the heat, so more scattering can raise them.", "Branches are counted from the lowest at each wavevector.", "The phonons' mesh has 245 wavevectors, and a listed mode's share of the heat is that of all its equivalent wavevectors together. The modes nearest Γ also stand for the longer waves that the mesh misses, so their shares, and those of the lowest frequencies, depend on the mesh.", "Tunnelling between branches is in the conductivity, and is left out of the shares of the heat and of the medians.", "The grains' walls are taken to scatter every phonon. The values by axis within one grain have the bulk crystal's tunnelling.", "An element's sites are numbered in the order in which the structure lists them.", "The heat capacity and the diffusivity too are the vibrations' alone.", "Wavevectors q are in the reciprocal axes of the conventional cell.", "The remaining notes are on the crystal's structure and ground state.", "A real form can lie above another if it is made at high pressure or temperature. DFT can also misrank two forms, as r²SCAN puts rutile above anatase, and hcp Co above bcc.", "In our tests on oxides, the gap in r²SCAN with a U missed measured ones by 0.5 eV on average, and was about as often too wide as too narrow.", "r²SCAN+U can choose the wrong magnetic order, or give one to a crystal that really has none."], "caution": "The crystal's structure or ground state is in some doubt; see the notes after the results.", "values": {"conductivity_W_per_m_K": 18, "conductivity_by_axis_W_per_m_K": {"a": 17, "b": 19, "c": 17}, "isotopically_pure_conductivity_W_per_m_K": 18, "conductivity_in_100_nm_grains_W_per_m_K": 9.7, "conductivity_by_axis_within_one_100_nm_grain_W_per_m_K": {"a": 8.8, "b": 11, "c": 9.2}, "frequency_below_which_heat_is_carried_in_100_nm_grains_cm-1": {"50%": 106, "90%": 239}, "percent_of_heat_by_the_lowest_three_branches_in_100_nm_grains": 50, "lattice_thermal_diffusivity_mm2_per_s": 6.9, "isochoric_heat_capacity_MJ_per_m3_K": 2.56, "heat_carriers": {"median_free_path_nm": 73, "median_speed_km_per_s": 3.6, "median_lifetime_ps": 17, "percent_of_heat_capacity_that_carries_half_the_heat": 1.2}, "frequency_below_which_heat_is_carried_cm-1": {"50%": 77, "90%": 182}, "percent_of_heat_by_frequency_cm-1": {"0 to 50": 24, "50 to 100": 41, "100 to 150": 19, "150 to 200": 8, "200 to 250": 3, "250 to 300": 2, "over 300": 3}, "percent_of_heat_by_branch": {"1": 27, "2": 22, "3": 17, "4": 9, "5": 6, "6": 2, "7 to 72": 17}, "modes_that_carry_the_most_heat": [{"branch": 3, "at": "q = (1/5, 0, 1/7)", "equivalent_wavevectors": 4, "frequency_cm-1": 75, "speed_km_per_s": 5.8, "lifetime_ps": 32, "percent_of_heat": 2.7}, {"branch": 2, "at": "q = (1/5, 1/7, 0)", "equivalent_wavevectors": 4, "frequency_cm-1": 42, "speed_km_per_s": 3.9, "lifetime_ps": 81, "percent_of_heat": 2.5}, {"branch": 3, "at": "q = (1/5, 0, 0)", "equivalent_wavevectors": 2, "frequency_cm-1": 55, "speed_km_per_s": 6.5, "lifetime_ps": 51, "percent_of_heat": 2.4}, {"branch": 1, "at": "q = (1/5, 1/7, 1/7)", "equivalent_wavevectors": 8, "frequency_cm-1": 53, "speed_km_per_s": 3.6, "lifetime_ps": 44, "percent_of_heat": 2.4}, {"branch": 1, "at": "q = (0, 1/7, 1/7)", "equivalent_wavevectors": 4, "frequency_cm-1": 45, "speed_km_per_s": 3.6, "lifetime_ps": 76, "percent_of_heat": 2.4}, {"branch": 3, "at": "q = (0, 1/7, 0)", "equivalent_wavevectors": 2, "frequency_cm-1": 46, "speed_km_per_s": 5.8, "lifetime_ps": 57, "percent_of_heat": 2.3}, {"branch": 3, "at": "q = (0, 0, 1/7)", "equivalent_wavevectors": 2, "frequency_cm-1": 57, "speed_km_per_s": 5.6, "lifetime_ps": 41, "percent_of_heat": 2.1}, {"branch": 2, "at": "q = (1/5, 1/7, 1/7)", "equivalent_wavevectors": 8, "frequency_cm-1": 55, "speed_km_per_s": 3.7, "lifetime_ps": 36, "percent_of_heat": 2.1}], "heat_capacity_weighted_anharmonic_linewidth_percent_of_frequency": 1.1, "cubic_forces_at_classical_thermal_displacements_percent_of_harmonic": 15, "four_phonon_percent_of_heat_carrying_phonons_scattering": 3, "tunnelling_percent_of_conductivity": 2}, "structure": {"cell": {"a": 8.991, "b": 6.28, "c": 4.778}, "sites": [["Cr", "4a", 0, 0, 0], ["As", "4c", 0.1807, 0.25, 0.4775], ["O", "4c", 0.1144, 0.25, 0.8162], ["O", "4c", 0.3707, 0.25, 0.4125], ["O", "8d", 0.1253, 0.0246, 0.3267]], "relaxed_in": "r²SCAN+U (U = 1 eV on Cr)", "starting_structure": "a calculated one from the Materials Project"}, "ground_state": {"method": "r²SCAN+U", "program": "dft", "energy_above_hull_meV_per_atom": 19, "magnetic_order": "ferromagnetic", "kind_of_order_is_decided_in_this_method": false}, "notes_on_the_results": {"notes": ["The conductivity would be 3% higher without four-phonon scattering, and unchanged in the relaxation-time approximation.", "Our own correction for the longest sound waves, which phono3py's mesh samples poorly, gives 15% of the conductivity.", "Tunnelling isn't calculated again for the mean values without four-phonon scattering, with one isotope of each element and in grains, but is held at 0.39 W/(m K).", "By the fitted force constants, the lowest optical mode at Γ is 56 cm⁻¹, moving the atoms mostly along c, with 38% of its kinetic energy on O (25% on O3), 34% on As and 27% on Cr; and the lowest mode of the waves that double the cell, at q = (1/2, 0, 0), is 45 cm⁻¹, moving the atoms mostly along c, with 37% of its kinetic energy on As, 35% on O (20% on O3) and 28% on Cr.", "A separate calculation of its harmonic spectrum, by frozen waves, found no imaginary mode at its own wavevectors.", "The remaining notes are on the crystal's structure and ground state.", "The crystal lies 19 meV per atom above another structure of this formula, one from our own calculations in space group Pbcn.", "The magnetic order is undecided, since the lowest states are too close to rank with confidence.", "The gap depends on the order: in r²SCAN+U and on the same k-points, another state, with opposed spins and no net moment, has a gap that is 0.28 eV wider."]}, "run_times": {"this_property": ["Drawing of randomly displaced supercells: 2 s on 4 vCPUs (Intel Xeon).", "r²SCAN+U single point, 62 runs (spin-polarised): from 19 s (120 atoms, 2 k-points) to 1.7 min (120 atoms, 4 k-points) on 16 vCPUs, summing to 37 min.", "PBEsol+U single point (24 atoms, 36 k-points, spin-polarised): 13 s on 4 vCPUs (AMD EPYC).", "PBEsol+U single point (24 atoms, 140 k-points, spin-polarised): 12 s on 16 vCPUs (AMD EPYC).", "PBEsol+U relaxation (24 atoms, 36 k-points, spin-polarised, 6 steps): 9 s on 16 vCPUs (AMD EPYC).", "PBEsol+U single point with band energies, 3 runs (24 atoms, 140 k-points, spin-polarised): from 10 s (bands at 24 k-points) to 28 s (bands at 80 k-points) on 16 vCPUs (AMD EPYC), summing to 48 s.", "PBEsol+U DFPT permittivity and Born charges with their ground state (24 atoms, 48 k-points, 192-point k-mesh for the field's response in a reduced basis, spin-polarised): 4.2 min on 16 vCPUs (AMD EPYC).", "phono3py and FourPhonon, phonon Boltzmann transport with three-phonon scattering and randomly sampled four-phonon processes, after a fit of force constants to given forces (24 atoms, 245 three-phonon q-points): 4.5 min on 16 vCPUs (AMD EPYC).", "Together these used 13 vCPU-hours."]}}